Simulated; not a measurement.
{"formula": "Tm4PbPo4", "space_group": "C2/m", "property": "relaxed structure and formation energy", "method": {"name": "r²SCAN+rVV10", "program": "our DFT code", "known_error": "On compounds with a large volume per atom in our tests, it missed measured formation enthalpies by 0.06 eV per atom and volumes by 1.7% on average."}, "notes": ["DFT took every step of the relaxation. No distortion of lower symmetry was looked for, except any that an order of spins or orbitals brings, so the crystal may be unstable against one.", "The values with spin–orbit coupling rest on a further run, with no atom moved. All the others leave it out. In our tests on four compounds of Pb, formation energies lay 0.12 eV per atom below measured enthalpies on average without the coupling, and 0.03 below with it. The coupling's change in the states at the Fermi level is from a coarse mesh of k-points, which in our tests left it up to 0.06 per eV per atom off.", "The hull is built from a list of measured and predicted phases of these elements, in the same method. Most of those were relaxed by a learned potential and then loosely by DFT, which in a few left the potential's cell as it was.", "The density takes Po's mass number as 209.", "The states at the Fermi level are averaged over about 0.1 eV.", "A label such as Tm1 counts that element's sites, in the structure's order.", "Our list of phases has no other structure of this formula, so none was compared.", "Nearly all the compounds of Po from which the hull is built are copies of like elements' compounds, so a missing competing phase is likelier than usual.", "Tm is calculated as trivalent, with its 4f electrons held in the core, so their moment and levels are left out. Its PAW file is pslibrary's, regenerated with an added f projector that was set by agreement with VASP.", "Holding 4f in the core leaves false steps in formation energy from one lanthanide to the next. The energy above the hull mostly cancels these steps. A frozen 4f shell overstates the lanthanides' contraction.", "Polonium has no stable isotope, so this crystal is radioactive.", "Its values with spin–orbit coupling are our DFT code's without it, plus the changes that VASP finds in r²SCAN, since our DFT code can't add it with our PAW files that hold 4f electrons in the core."], "structure": {"cell": {"a": 14.536, "b": 4.368, "c": 10.696, "beta": 119.98}, "sites": [["Tm", "4i", 0.1933, 0, 0.2985], ["Tm", "4i", 0.4049, 0, 0.0943], ["Pb", "2a", 0, 0, 0], ["Po", "4i", 0.1938, 0, 0.7932], ["Po", "4i", 0.4014, 0, 0.5938]], "relaxed_in": "r²SCAN+rVV10", "before_relaxation": {"source": "a guess, made by putting other elements into another crystal's structure, with its cell estimated from like compounds, by learned potentials and a fit to DFT's volumes", "space_group": "C2/m", "cell": {"a": 14.768, "b": 4.387, "c": 10.835, "beta": 120.24}, "sites": [["Tm", "4i", 0.1986, 0, 0.3024], ["Tm", "4i", 0.4036, 0, 0.1009], ["Pb", "2a", 0, 0, 0], ["Po", "4i", 0.1976, 0, 0.7989], ["Po", "4i", 0.3974, 0, 0.5979]]}}, "values": {"formation_energy_eV_per_atom": -1.153, "energy_above_hull_meV_per_atom": 0, "band_gap_eV": 0.0, "states_at_fermi_level_per_eV_per_atom": 0.06, "unenhanced_sommerfeld_coefficient_mJ_per_K2_per_mol_of_atoms": 0.13, "density_g_per_cm3": 9.7, "volume_Å3_per_atom": 32.68, "magnetic_order_without_4f_moments": "none", "formation_energy_with_spin_orbit_eV_per_atom": -1.067, "band_gap_with_spin_orbit_eV": 0.0, "states_at_fermi_level_with_spin_orbit_per_eV_per_atom": 0.13, "dimensions_of_bonding": 3, "is_polar": false, "nearest_neighbours_Å": {"Tm–Pb": 3.02, "Tm–Po": 3.09}, "neighbours": {"Tm1": "1 Pb at 3.02 Å and 5 Po (2 at 3.09, 1 at 3.10 and 2 at 3.17 Å)", "Tm2": "2 Pb at 3.02 Å and 4 Po (1 at 3.11, 1 at 3.15 and 2 at 3.16 Å)", "Pb": "6 Tm at 3.02 Å [octahedron]", "Po1": "5 Tm (1 at 3.15, 2 at 3.16 and 2 at 3.17 Å) [square pyramid]", "Po2": "4 Tm (2 at 3.09, 1 at 3.10 and 1 at 3.11 Å)"}, "lowest_mixture_of_other_formulas": [{"formula": "Tm2Po3", "space_group": "Fddd", "share_of_atoms": 0.556, "formation_energy_eV_per_atom": -1.291, "structure_is_by_analogy": true}, {"formula": "Tm2PbPo", "space_group": "I4_1/amd", "share_of_atoms": 0.444, "formation_energy_eV_per_atom": -0.95, "structure_is_by_analogy": true}], "energy_above_that_mixture_meV_per_atom": -14}, "notes_on_the_results": {"notes": ["The formation energy is relative to hcp Tm (taken without spin, though weak 5d moments would lower that metal by about 25 meV per atom in r²SCAN with 4f frozen), fcc Pb and simple cubic Po.", "The relaxed crystal is itself among the listed phases, one built by analogy with a form of PbTm₄Te₄.", "No lower state came from starting with parallel spins.", "It has no gap, as the valence and conduction bands overlap, by at least 0.32 eV.", "In VASP's r²SCAN it has no gap with spin–orbit coupling, as the valence and conduction bands overlap by at least 0.84 eV. Without it there is none, as they overlap by at least 0.32 eV. The two overlaps come from different k-points, so a change in them needn't all be the coupling's."]}, "run_times": {"relaxation_and_ground_state": ["Our DFT code, r²SCAN+rVV10 single point, 2 runs (9 atoms): 44 s (108 k-points, light settings) and 88 s (36 k-points, spin-polarised) on 4 vCPUs (Intel Xeon).", "Our DFT code, r²SCAN+rVV10 single point, 3 runs (9 atoms): from 24 s (108 k-points, spin-polarised, light settings) to 31 s (300 k-points) on 16 vCPUs (Intel Xeon), summing to 83 s.", "Our DFT code, r²SCAN+rVV10 relaxation (9 atoms, 144 k-points, 11 steps): 3.7 min on 16 vCPUs (Intel Xeon).", "Our DFT code, r²SCAN+rVV10 single point with band energies, 2 runs (9 atoms, 144 k-points): 14 s (bands at 232 k-points) and 30 s (bands at 27 k-points) on 16 vCPUs."]}}